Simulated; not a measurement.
{"series": "HF splitting across Se–Se in amorphous films", "what_changes": "the film", "about": "These values are gathered from the members' own records, and the series may have further members that aren't given here. A pair of members is compared in the methods that have both. The methods disagree on it if two put it in opposite orders, each by more than any stated margin, and it's otherwise too close to tell if one is within that margin. Signs are counted likewise. A percentage is null where the mean size is within the margin. Agreement between methods doesn't show that they're right.", "quantities": [{"quantity": "the lowest top over the free gas, in eV", "methods_and_checks": ["Plane-wave PAW DFT in VASP 6.6.1, at Γ, in periodic amorphous cells with no surface, which a learned potential quenched or annealed and DFT relaxed. The learned potential PET-MAD searched the bonds, and r²SCAN+rVV10 repeated a few. The other methods are single points at its structures. A molecule H–Y splits across a bond M–X, to give M–Y and X–H. It reacts, with no second one to help it, and energies have no zero-point term. A top is a path's highest saddle, and its barrier counts from the lowest minimum found before it, inside the film. A lowest value is among the few bonds that DFT repeated, and a typical one is a mean over about three near the potential's median. Energies over the free gas include the strain of making room in a cell of fixed volume, which a surface would spare, and which can outweigh the bonds' own energies in a dense film or for a large molecule. At a metal, Y usually ends among several cations, of which M is only one and needn't be the nearest, so a film's different bonds can give much the same products. In a silicate X may have no second Si, so that the reaction there cuts no bridge between two Si. These reactions missed our thin check against measurements: the lowest energies of reaction were about 1.1 eV (530%) too low, the measured ones lay between our lowest and typical ones, and one of three orders was wrong. In small molecules all four functionals put such tops about 0.2 eV (15%) under CCSD(T)'s, so their agreement doesn't bound the error. A typical value is also unsure by about 0.2 eV (11 to 27%), from the choice of bonds. In films with a metal, a harder search moved values by up to 0.4 eV (about half their size), and a large molecule's typical ones by far more."], "members": [{"member": "amorphous As₂Se₃", "note": "M and X stay bonded. The path's stretches weren't all joined by saddles' own descents, so it may have a further hump.", "r²SCAN+rVV10": 1.46, "r²SCAN": 1.63, "rev-vdW-DF2": 1.24, "PBE0-D3(BJ)": 1.77}, {"member": "amorphous GeSe₂", "r²SCAN+rVV10": 0.87, "r²SCAN": 1.01, "rev-vdW-DF2": 0.81, "PBE0-D3(BJ)": 1.11}], "agreement": {"margin": 0.1, "all methods": {"on_each_member's_sign": {"agree": 2, "disagree": 0}, "on_each_pair's_order": {"agree": 1, "disagree": 0}}, "r²SCAN against r²SCAN+rVV10": {"on_each_member's_sign": {"agree": 2, "disagree": 0}, "on_each_pair's_order": {"agree": 1, "disagree": 0}, "mean_difference": 0.155, "mean_absolute_difference_as_percent_of_the_mean_size": 13.3, "mean_absolute_difference_in_changes_between_members_as_percent_of_their_mean_size": 5.1}, "rev-vdW-DF2 against r²SCAN+rVV10": {"on_each_member's_sign": {"agree": 2, "disagree": 0}, "on_each_pair's_order": {"agree": 1, "disagree": 0}, "mean_difference": -0.14, "mean_absolute_difference_as_percent_of_the_mean_size": 12.0, "mean_absolute_difference_in_changes_between_members_as_percent_of_their_mean_size": 27.1}, "PBE0-D3(BJ) against r²SCAN+rVV10": {"on_each_member's_sign": {"agree": 2, "disagree": 0}, "on_each_pair's_order": {"agree": 1, "disagree": 0}, "mean_difference": 0.275, "mean_absolute_difference_as_percent_of_the_mean_size": 23.6, "mean_absolute_difference_in_changes_between_members_as_percent_of_their_mean_size": 11.9}}}, {"quantity": "the barrier at the bond with the lowest top, in eV", "methods_and_checks": ["Plane-wave PAW DFT in VASP 6.6.1, at Γ, in periodic amorphous cells with no surface, which a learned potential quenched or annealed and DFT relaxed. The learned potential PET-MAD searched the bonds, and r²SCAN+rVV10 repeated a few. The other methods are single points at its structures. A molecule H–Y splits across a bond M–X, to give M–Y and X–H. It reacts, with no second one to help it, and energies have no zero-point term. A top is a path's highest saddle, and its barrier counts from the lowest minimum found before it, inside the film. A lowest value is among the few bonds that DFT repeated, and a typical one is a mean over about three near the potential's median. Energies over the free gas include the strain of making room in a cell of fixed volume, which a surface would spare, and which can outweigh the bonds' own energies in a dense film or for a large molecule. At a metal, Y usually ends among several cations, of which M is only one and needn't be the nearest, so a film's different bonds can give much the same products. In a silicate X may have no second Si, so that the reaction there cuts no bridge between two Si. These reactions missed our thin check against measurements: the lowest energies of reaction were about 1.1 eV (530%) too low, the measured ones lay between our lowest and typical ones, and one of three orders was wrong. In small molecules all four functionals put such tops about 0.2 eV (15%) under CCSD(T)'s, so their agreement doesn't bound the error. A typical value is also unsure by about 0.2 eV (11 to 27%), from the choice of bonds. In films with a metal, a harder search moved values by up to 0.4 eV (about half their size), and a large molecule's typical ones by far more."], "members": [{"member": "amorphous As₂Se₃", "note": "M and X stay bonded. The path's stretches weren't all joined by saddles' own descents, so it may have a further hump.", "r²SCAN+rVV10": 1.91, "r²SCAN": 1.93, "rev-vdW-DF2": 1.64, "PBE0-D3(BJ)": 2.13}, {"member": "amorphous GeSe₂", "note": "A rearrangement of the film's own is taken out of it. ", "r²SCAN+rVV10": 1.25, "r²SCAN": 1.27, "rev-vdW-DF2": 1.15, "PBE0-D3(BJ)": 1.41}], "agreement": {"margin": 0.1, "all methods": {"on_each_member's_sign": {"agree": 2, "disagree": 0}, "on_each_pair's_order": {"agree": 1, "disagree": 0}}, "r²SCAN against r²SCAN+rVV10": {"on_each_member's_sign": {"agree": 2, "disagree": 0}, "on_each_pair's_order": {"agree": 1, "disagree": 0}, "mean_difference": 0.02, "mean_absolute_difference_as_percent_of_the_mean_size": 1.3, "mean_absolute_difference_in_changes_between_members_as_percent_of_their_mean_size": 0.0}, "rev-vdW-DF2 against r²SCAN+rVV10": {"on_each_member's_sign": {"agree": 2, "disagree": 0}, "on_each_pair's_order": {"agree": 1, "disagree": 0}, "mean_difference": -0.185, "mean_absolute_difference_as_percent_of_the_mean_size": 11.7, "mean_absolute_difference_in_changes_between_members_as_percent_of_their_mean_size": 25.8}, "PBE0-D3(BJ) against r²SCAN+rVV10": {"on_each_member's_sign": {"agree": 2, "disagree": 0}, "on_each_pair's_order": {"agree": 1, "disagree": 0}, "mean_difference": 0.19, "mean_absolute_difference_as_percent_of_the_mean_size": 12.0, "mean_absolute_difference_in_changes_between_members_as_percent_of_their_mean_size": 9.1}}}, {"quantity": "the lowest energy of reaction, in eV", "methods_and_checks": ["Plane-wave PAW DFT in VASP 6.6.1, at Γ, in periodic amorphous cells with no surface, which a learned potential quenched or annealed and DFT relaxed. The learned potential PET-MAD searched the bonds, and r²SCAN+rVV10 repeated a few. The other methods are single points at its structures. A molecule H–Y splits across a bond M–X, to give M–Y and X–H. It reacts, with no second one to help it, and energies have no zero-point term. A top is a path's highest saddle, and its barrier counts from the lowest minimum found before it, inside the film. A lowest value is among the few bonds that DFT repeated, and a typical one is a mean over about three near the potential's median. Energies over the free gas include the strain of making room in a cell of fixed volume, which a surface would spare, and which can outweigh the bonds' own energies in a dense film or for a large molecule. At a metal, Y usually ends among several cations, of which M is only one and needn't be the nearest, so a film's different bonds can give much the same products. In a silicate X may have no second Si, so that the reaction there cuts no bridge between two Si. These reactions missed our thin check against measurements: the lowest energies of reaction were about 1.1 eV (530%) too low, the measured ones lay between our lowest and typical ones, and one of three orders was wrong. In small molecules all four functionals put such tops about 0.2 eV (15%) under CCSD(T)'s, so their agreement doesn't bound the error. A typical value is also unsure by about 0.2 eV (11 to 27%), from the choice of bonds. In films with a metal, a harder search moved values by up to 0.4 eV (about half their size), and a large molecule's typical ones by far more."], "members": [{"member": "amorphous As₂Se₃", "note": "M and X stay bonded.", "r²SCAN+rVV10": 1.03, "r²SCAN": 1.19, "rev-vdW-DF2": 0.86, "PBE0-D3(BJ)": 1.31}, {"member": "amorphous GeSe₂", "r²SCAN+rVV10": 0.74, "r²SCAN": 0.89, "rev-vdW-DF2": 0.71, "PBE0-D3(BJ)": 0.93}], "agreement": {"margin": 0.1, "all methods": {"on_each_member's_sign": {"agree": 2, "disagree": 0}, "on_each_pair's_order": {"agree": 1, "disagree": 0}}, "r²SCAN against r²SCAN+rVV10": {"on_each_member's_sign": {"agree": 2, "disagree": 0}, "on_each_pair's_order": {"agree": 1, "disagree": 0}, "mean_difference": 0.155, "mean_absolute_difference_as_percent_of_the_mean_size": 17.5, "mean_absolute_difference_in_changes_between_members_as_percent_of_their_mean_size": 3.4}, "rev-vdW-DF2 against r²SCAN+rVV10": {"on_each_member's_sign": {"agree": 2, "disagree": 0}, "on_each_pair's_order": {"agree": 1, "disagree": 0}, "mean_difference": -0.1, "mean_absolute_difference_as_percent_of_the_mean_size": 11.3, "mean_absolute_difference_in_changes_between_members_as_percent_of_their_mean_size": 48.3}, "PBE0-D3(BJ) against r²SCAN+rVV10": {"on_each_member's_sign": {"agree": 2, "disagree": 0}, "on_each_pair's_order": {"agree": 1, "disagree": 0}, "mean_difference": 0.235, "mean_absolute_difference_as_percent_of_the_mean_size": 26.6, "mean_absolute_difference_in_changes_between_members_as_percent_of_their_mean_size": 31.0}}}, {"quantity": "a typical top over the free gas, in eV", "methods_and_checks": ["Plane-wave PAW DFT in VASP 6.6.1, at Γ, in periodic amorphous cells with no surface, which a learned potential quenched or annealed and DFT relaxed. The learned potential PET-MAD searched the bonds, and r²SCAN+rVV10 repeated a few. The other methods are single points at its structures. A molecule H–Y splits across a bond M–X, to give M–Y and X–H. It reacts, with no second one to help it, and energies have no zero-point term. A top is a path's highest saddle, and its barrier counts from the lowest minimum found before it, inside the film. A lowest value is among the few bonds that DFT repeated, and a typical one is a mean over about three near the potential's median. Energies over the free gas include the strain of making room in a cell of fixed volume, which a surface would spare, and which can outweigh the bonds' own energies in a dense film or for a large molecule. At a metal, Y usually ends among several cations, of which M is only one and needn't be the nearest, so a film's different bonds can give much the same products. In a silicate X may have no second Si, so that the reaction there cuts no bridge between two Si. These reactions missed our thin check against measurements: the lowest energies of reaction were about 1.1 eV (530%) too low, the measured ones lay between our lowest and typical ones, and one of three orders was wrong. In small molecules all four functionals put such tops about 0.2 eV (15%) under CCSD(T)'s, so their agreement doesn't bound the error. A typical value is also unsure by about 0.2 eV (11 to 27%), from the choice of bonds. In films with a metal, a harder search moved values by up to 0.4 eV (about half their size), and a large molecule's typical ones by far more."], "members": [{"member": "amorphous As₂Se₃", "note": "It's over 3 bonds. The potential found a path of this reaction's own at only 5 of 32 random bonds. M and X stay bonded at 1 of them.", "r²SCAN+rVV10": 1.7, "r²SCAN": 1.85, "rev-vdW-DF2": 1.45, "PBE0-D3(BJ)": 2.04}, {"member": "amorphous GeSe₂", "note": "It's over 2 bonds. The potential found a path of this reaction's own at only 6 of 30 random bonds. M and X stay bonded at 2 of them. A doubt at one of them: The path's stretches weren't all joined by saddles' own descents, so it may have a further hump.", "r²SCAN+rVV10": 1.85, "r²SCAN": 1.98, "rev-vdW-DF2": 1.63, "PBE0-D3(BJ)": 2.15}], "agreement": {"margin": 0.1, "all methods": {"on_each_member's_sign": {"agree": 2, "disagree": 0}, "on_each_pair's_order": {"agree": 1, "disagree": 0}}, "r²SCAN against r²SCAN+rVV10": {"on_each_member's_sign": {"agree": 2, "disagree": 0}, "on_each_pair's_order": {"agree": 1, "disagree": 0}, "mean_difference": 0.14, "mean_absolute_difference_as_percent_of_the_mean_size": 7.9, "mean_absolute_difference_in_changes_between_members_as_percent_of_their_mean_size": 13.3}, "rev-vdW-DF2 against r²SCAN+rVV10": {"on_each_member's_sign": {"agree": 2, "disagree": 0}, "on_each_pair's_order": {"agree": 1, "disagree": 0}, "mean_difference": -0.235, "mean_absolute_difference_as_percent_of_the_mean_size": 13.2, "mean_absolute_difference_in_changes_between_members_as_percent_of_their_mean_size": 20.0}, "PBE0-D3(BJ) against r²SCAN+rVV10": {"on_each_member's_sign": {"agree": 2, "disagree": 0}, "on_each_pair's_order": {"agree": 1, "disagree": 0}, "mean_difference": 0.32, "mean_absolute_difference_as_percent_of_the_mean_size": 18.0, "mean_absolute_difference_in_changes_between_members_as_percent_of_their_mean_size": 26.7}}}, {"quantity": "a typical barrier, in eV", "methods_and_checks": ["Plane-wave PAW DFT in VASP 6.6.1, at Γ, in periodic amorphous cells with no surface, which a learned potential quenched or annealed and DFT relaxed. The learned potential PET-MAD searched the bonds, and r²SCAN+rVV10 repeated a few. The other methods are single points at its structures. A molecule H–Y splits across a bond M–X, to give M–Y and X–H. It reacts, with no second one to help it, and energies have no zero-point term. A top is a path's highest saddle, and its barrier counts from the lowest minimum found before it, inside the film. A lowest value is among the few bonds that DFT repeated, and a typical one is a mean over about three near the potential's median. Energies over the free gas include the strain of making room in a cell of fixed volume, which a surface would spare, and which can outweigh the bonds' own energies in a dense film or for a large molecule. At a metal, Y usually ends among several cations, of which M is only one and needn't be the nearest, so a film's different bonds can give much the same products. In a silicate X may have no second Si, so that the reaction there cuts no bridge between two Si. These reactions missed our thin check against measurements: the lowest energies of reaction were about 1.1 eV (530%) too low, the measured ones lay between our lowest and typical ones, and one of three orders was wrong. In small molecules all four functionals put such tops about 0.2 eV (15%) under CCSD(T)'s, so their agreement doesn't bound the error. A typical value is also unsure by about 0.2 eV (11 to 27%), from the choice of bonds. In films with a metal, a harder search moved values by up to 0.4 eV (about half their size), and a large molecule's typical ones by far more."], "members": [{"member": "amorphous As₂Se₃", "note": "It's over 3 bonds. The potential found a path of this reaction's own at only 5 of 32 random bonds. M and X stay bonded at 1 of them.", "r²SCAN+rVV10": 2.08, "r²SCAN": 2.09, "rev-vdW-DF2": 1.78, "PBE0-D3(BJ)": 2.34}, {"member": "amorphous GeSe₂", "note": "It's over 2 bonds. The potential found a path of this reaction's own at only 6 of 30 random bonds. M and X stay bonded at 2 of them. A doubt at one of them: The path's stretches weren't all joined by saddles' own descents, so it may have a further hump.", "r²SCAN+rVV10": 2.25, "r²SCAN": 2.26, "rev-vdW-DF2": 2.0, "PBE0-D3(BJ)": 2.47}], "agreement": {"margin": 0.1, "all methods": {"on_each_member's_sign": {"agree": 2, "disagree": 0}, "on_each_pair's_order": {"agree": 1, "disagree": 0}}, "r²SCAN against r²SCAN+rVV10": {"on_each_member's_sign": {"agree": 2, "disagree": 0}, "on_each_pair's_order": {"agree": 1, "disagree": 0}, "mean_difference": 0.01, "mean_absolute_difference_as_percent_of_the_mean_size": 0.5, "mean_absolute_difference_in_changes_between_members_as_percent_of_their_mean_size": 0.0}, "rev-vdW-DF2 against r²SCAN+rVV10": {"on_each_member's_sign": {"agree": 2, "disagree": 0}, "on_each_pair's_order": {"agree": 1, "disagree": 0}, "mean_difference": -0.275, "mean_absolute_difference_as_percent_of_the_mean_size": 12.7, "mean_absolute_difference_in_changes_between_members_as_percent_of_their_mean_size": 29.4}, "PBE0-D3(BJ) against r²SCAN+rVV10": {"on_each_member's_sign": {"agree": 2, "disagree": 0}, "on_each_pair's_order": {"agree": 1, "disagree": 0}, "mean_difference": 0.24, "mean_absolute_difference_as_percent_of_the_mean_size": 11.1, "mean_absolute_difference_in_changes_between_members_as_percent_of_their_mean_size": 23.5}}}, {"quantity": "a typical energy of reaction, in eV", "methods_and_checks": ["Plane-wave PAW DFT in VASP 6.6.1, at Γ, in periodic amorphous cells with no surface, which a learned potential quenched or annealed and DFT relaxed. The learned potential PET-MAD searched the bonds, and r²SCAN+rVV10 repeated a few. The other methods are single points at its structures. A molecule H–Y splits across a bond M–X, to give M–Y and X–H. It reacts, with no second one to help it, and energies have no zero-point term. A top is a path's highest saddle, and its barrier counts from the lowest minimum found before it, inside the film. A lowest value is among the few bonds that DFT repeated, and a typical one is a mean over about three near the potential's median. Energies over the free gas include the strain of making room in a cell of fixed volume, which a surface would spare, and which can outweigh the bonds' own energies in a dense film or for a large molecule. At a metal, Y usually ends among several cations, of which M is only one and needn't be the nearest, so a film's different bonds can give much the same products. In a silicate X may have no second Si, so that the reaction there cuts no bridge between two Si. These reactions missed our thin check against measurements: the lowest energies of reaction were about 1.1 eV (530%) too low, the measured ones lay between our lowest and typical ones, and one of three orders was wrong. In small molecules all four functionals put such tops about 0.2 eV (15%) under CCSD(T)'s, so their agreement doesn't bound the error. A typical value is also unsure by about 0.2 eV (11 to 27%), from the choice of bonds. In films with a metal, a harder search moved values by up to 0.4 eV (about half their size), and a large molecule's typical ones by far more."], "members": [{"member": "amorphous As₂Se₃", "note": "It's over 3 bonds. The potential found a path of this reaction's own at only 5 of 32 random bonds. M and X stay bonded at 1 of them.", "r²SCAN+rVV10": 1.27, "r²SCAN": 1.43, "rev-vdW-DF2": 1.14, "PBE0-D3(BJ)": 1.49}, {"member": "amorphous GeSe₂", "note": "It's over 2 bonds. The potential found a path of this reaction's own at only 6 of 30 random bonds. M and X stay bonded at 2 of them.", "r²SCAN": 1.53, "rev-vdW-DF2": 1.23, "PBE0-D3(BJ)": 1.65}]}]}